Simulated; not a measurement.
{"formula": "Ba3Br2F4", "space_group": "I4/mmm", "property": "spin–orbit splittings at the band edges", "method": {"name": "r²SCAN with spin–orbit coupling", "program": "dft", "known_error": "In our tests on 11 semiconductors with no atom heavier than tellurium, r²SCAN's split-off energies were typically 5% under the measured ones (in Carrier and Wei, arXiv:cond-mat/0403409), while its gaps are usually too narrow, and its spin splittings have had only one test against measurement (Sakano et al., arXiv:1205.3005)."}, "notes": ["The bands, and so the gap, were made self-consistent with spin–orbit coupling, with no atom moved.", "The crystal has an inversion, which with time reversal keeps every level twofold, so no band's spins are split.", "Coordinates of k are in the reciprocal axes of the conventional cell.", "The remaining notes are on the crystal's structure and ground state.", "The gap of a halide in r²SCAN is typically 25 to 35% too narrow, by our tests."], "structure": {"cell": {"a": 4.458, "c": 21.348}, "sites": [["Ba", "2a", 0, 0, 0], ["Ba", "4e", 0, 0, 0.3599], ["Br", "4e", 0, 0, 0.1973], ["F", "8g", 0, 0.5, 0.0705]], "relaxed_in": "r²SCAN", "starting_structure": "a calculated one, made by putting other elements into a structure from the Materials Project or the Crystallography Open Database and relaxing it with the learned potential PET-OMat"}, "values": {"r²SCAN_gap_without_the_coupling_eV": 5.55, "r²SCAN_gap_with_the_coupling_eV": 5.38, "valence_top_at": "zone-boundary point k = (0, 0, 1)", "conduction_bottom_at": "zone-boundary point k = (0, 0, 1)", "valence_split_off_energy_eV": 0.51, "valence_spin_splitting_meV": 0, "valence_spin_splitting_coefficient_α_eV_Å": 0, "conduction_spin_splitting_meV": 0, "conduction_spin_splitting_coefficient_α_eV_Å": 0}, "ground_state": {"method": "r²SCAN", "program": "dft", "energy_above_hull_meV_per_atom": 5, "magnetic_order": "none"}, "notes_on_the_results": {"notes": ["Without the coupling, the valence edge at Γ has three levels within 173 meV. With it, the second pair of levels there lies 121 meV lower than the first, and the third 596 meV lower. That fits one threefold level which the crystal field has split, with a split-off energy of 515 meV, though the levels' orbitals weren't examined.", "Without the coupling, the conduction edge isn't a threefold level that lies clear of the other bands, so it gets no split-off energy."]}, "run_times": {"this_property": ["r²SCAN+SOC single point with band energies (9 atoms, 75 k-points, with a search for the band edges over many further k-points): 9 s on 16 vCPUs (AMD EPYC)."]}}